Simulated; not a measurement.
{"formula": "RbSn", "space_group": "I4_1/acd", "property": "electric field gradients and quadrupole couplings", "method": {"name": "r²SCAN", "program": "dft", "known_error": "In our tests on 74 crystals, 83 quadrupole couplings of various elements lay typically 10% from the measured ones, and within 25% four times in five, though small ones can be far off."}, "notes": ["The gradients are for atoms at rest. Vzz is the tensor's principal value of largest size. A coupling is the size of eQVzz/h, for the isotope's tabulated quadrupole moment Q (Stone, IAEA, INDC(NDS)-0833, 2021). A site's number counts its element's sites in the structure's order.", "Spin–orbit coupling is left out, which can move the gradients at and beside Sn. In our tests it moved some heavy elements' by next to nothing, and Bi's in Bi₂Se₃ by over half.", "The remaining notes are on the crystal's structure and ground state.", "The gap in r²SCAN is typically 20 to 30% too narrow, by our tests."], "values": {"sites": {"Rb1": {"Vzz_1e21_V_per_m2": -3.88, "asymmetry": 0.67, "Vzz_axis": "towards a neighbouring Sn", "isotope": "87Rb", "quadrupole_coupling_size_MHz": 12.5, "highest_NQR_line_MHz": 6.72}, "Rb2": {"Vzz_1e21_V_per_m2": 5.4, "asymmetry": 0.37, "Vzz_axis": "at right angles to c", "isotope": "87Rb", "quadrupole_coupling_size_MHz": 17.4, "highest_NQR_line_MHz": 8.92}, "Sn": {"Vzz_1e21_V_per_m2": -4.77, "asymmetry": 0.73}}}, "structure": {"origin_choice": 2, "cell": {"a": 11.83, "c": 19.377}, "sites": [["Rb", "16e", 0.14, 0, 0.25], ["Rb", "16f", 0.1214, 0.3714, 0.125], ["Sn", "32g", 0.064, 0.1423, 0.4289]], "relaxed_in": "r²SCAN", "starting_structure": "a measured one from the Crystallography Open Database"}, "ground_state": {"method": "r²SCAN", "program": "dft", "energy_above_hull_meV_per_atom": 0, "magnetic_order": "none"}, "run_times": {"this_property": ["r²SCAN single point with electric field gradients (32 atoms, 32 k-points): 20 s on 16 vCPUs (AMD EPYC)."]}}